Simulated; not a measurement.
{"material": "amorphous Sn₄₅Al₃₅Zn₂₀ oxide", "family": "amorphous oxide semiconductors", "design": {"base": "Sn", "second": "Al", "second_percent": 35, "third": "Zn", "third_percent": 20, "fourth": null, "fourth_percent": 0}, "nominal_atomic_percent": {"Al": 13.33, "O": 61.9, "Sn": 17.14, "Zn": 7.62}, "method": "One cell of this glass, which learned potentials quenched from the melt and DFT then relaxed. One cell's values scatter about the glass's. Springs kept the hot anions from pairing. So fast a quench leaves more disorder than a real glass has, and the composition may really crystallise or unmix. VASP then calculated the cells in r²SCAN+rVV10 at one k-point, without spin. A cell counts as relaxed if no force is over 0.15 eV/Å. A learned potential proposes how the ions follow a strain or a field, and directions in which it slides are pinned. That can leave one cell's modulus a fifth too high. The moduli are Voigt's averages, an upper bound. Neighbours are counted within 1.32 times the cation's usual distance to its three nearest anions, and their means are over the cations. The mean bond length averages each kind of bond's median. The formation energy is from the elements' crystals and molecules, whose runs had their own cutoff and k-meshes, with no correction. The electrons' responses are plain r²SCAN's. The spectrum is of independent electrons on a finer mesh, with the empty bands raised by HSE06's shift. Tauc's line is fitted where α is 30,000 to 200,000 per cm, and no gap is given where it ends well below the cells' lowest transitions. The index is at 633 nm, from ε∞ in a finite field, with that spectrum's dispersion.", "check_against_measurements": {"summary": "Against measurements on dense films and bulk glasses of oxides and oxynitrides, this method's mean error, and its root-mean-square error in a change, were: density 1% low and 5% (45 cases); Young's modulus 18% low and 21% (29 cases); index 1% high and 3% (34 cases); dielectric constant κ 3% low and 37% (76 cases); Tauc gap 13% low and 23% (31 cases, and 1 with no value). Over amorphous materials of all sorts, they were 1% high and 2% for 50 bond lengths, and 1% high and 13% for 53 coordination numbers. No formation energy or thermal conductivity was compared.", "properties": {"density": {"bar": "met", "least_change_taken_as_resolved": "12%"}, "Young's modulus": {"bar": "missed, with an error in a change of 21% (23% among films), against a bar of 11% and 64% for predicting no change", "least_change_taken_as_resolved": "26%"}, "refractive index": {"bar": "missed, with an error in a change of 4.1% among films, against a bar of 3.5% and 19% for predicting no change", "least_change_taken_as_resolved": "7%"}, "dielectric constant κ": {"bar": "missed, with an error in a change of 37% (45% among films), against a bar of 15% and 90% for predicting no change", "least_change_taken_as_resolved": "57%"}, "mean bond length": {"bar": "missed, with an error in a change of 2.7% among films, against a bar of 2% and 22% for predicting no change", "least_change_taken_as_resolved": "4%"}, "mean coordination number": {"bar": "missed, with an error in a change of 13% (15% among films), against a bar of 10% and 69% for predicting no change", "least_change_taken_as_resolved": "17%"}}}, "atoms_in_the_cell": {"Al": 14, "O": 62, "Sn": 17, "Zn": 7}, "density_g_per_cm3": 5.376, "youngs_modulus_gpa": 133.733, "mean_coordination": 5.079, "mean_bond_length_angstrom": 1.965, "formation_energy_ev_per_atom": -2.225, "bulk_modulus_gpa": 116.375, "shear_modulus_gpa": 51.103, "failures": [], "structure_from_the_learned_potential": {"cubic_cell_side_angstrom": 10.594, "positions_angstrom": {"Al": [[7.934, 4.104, 7.959], [6.786, 1.224, 9.406], [4.855, 0.979, 7.099], [4.258, 8.61, 1.098], [4.538, 6.726, 3.943], [0.154, 4.702, 9.021], [2.301, 0.681, 5.138], [0.905, 5.738, 1.386], [0.584, 2.133, 10.21], [4.438, 2.674, 9.655], [2.05, 2.549, 7.8], [0.035, 10.146, 8.935], [8.138, 3.766, 10.475], [9.06, 10.403, 0.855]], "O": [[0.629, 0.515, 5.692], [10.527, 5.854, 10.426], [5.035, 7.039, 0.436], [6.276, 1.156, 3.267], [2.848, 9.701, 0.707], [5.068, 5.497, 2.756], [9.616, 3.678, 8.206], [7.985, 2.743, 6.665], [4.522, 3.977, 0.098], [5.028, 2.67, 7.942], [10.546, 4.422, 2.327], [1.53, 2.054, 1.154], [2.249, 6.693, 0.324], [10.569, 0.233, 0.024], [5.307, 9.698, 2.018], [1.305, 8.438, 5.832], [2.785, 1.672, 3.705], [0.662, 1.33, 8.456], [2.334, 4.748, 1.825], [3.241, 7.324, 8.241], [6.333, 0.352, 8.006], [1.659, 9.397, 8.801], [3.019, 4.252, 7.107], [5.261, 5.868, 5.404], [9.211, 0.034, 7.975], [3.357, 9.764, 4.813], [9.647, 2.868, 0.258], [4.837, 9.131, 9.94], [5.684, 0.537, 5.594], [1.401, 3.542, 9.349], [10.142, 8.253, 9.245], [2.323, 4.28, 4.42], [9.011, 0.712, 2.364], [7.271, 8.03, 9.229], [8.649, 0.819, 5.288], [8.146, 5.258, 9.508], [3.056, 6.941, 5.007], [5.475, 3.269, 5.333], [8.282, 8.161, 6.553], [0.794, 3.076, 6.509], [7.887, 6.375, 4.095], [3.823, 10.127, 7.499], [7.506, 5.272, 6.67], [0.008, 2.169, 3.636], [3.018, 1.684, 9.186], [5.711, 8.135, 4.325], [10.416, 5.898, 5.346], [8.081, 3.519, 3.971], [5.432, 8.061, 7.017], [5.495, 5.487, 8.515], [3.128, 1.65, 6.412], [7.661, 0.401, 0.067], [8.235, 6.257, 1.474], [7.287, 2.903, 9.227], [3.515, 7.724, 2.632], [9.02, 8.668, 1.171], [0.811, 5.941, 7.904], [0.534, 7.069, 2.604], [5.261, 1.308, 10.372], [7.474, 3.552, 1.476], [9.539, 8.786, 4.197], [1.168, 9.969, 3.199]], "Sn": [[1.436, 7.383, 9.227], [3.363, 10.331, 9.453], [3.363, 8.396, 6.529], [5.26, 10.071, 3.953], [9.19, 2.87, 2.344], [9.094, 7.452, 2.822], [3.96, 5.515, 1.047], [10.052, 0.163, 4.058], [6.826, 7.082, 5.809], [5.346, 7.408, 8.99], [1.417, 4.974, 6.078], [1.842, 8.15, 3.799], [1.596, 3.172, 2.862], [8.706, 7.101, 10.241], [9.805, 1.737, 6.938], [5.032, 4.498, 6.902], [7.043, 2.031, 4.976]], "Zn": [[6.955, 5.068, 2.644], [7.607, 9.495, 7.795], [8.797, 4.861, 5.186], [10.063, 7.813, 5.996], [1.613, 0.217, 1.555], [6.194, 0.766, 1.392], [3.689, 2.961, 4.873]]}}, "structure_relaxed_by_dft": {"cubic_cell_side_angstrom": 10.59, "positions_angstrom": {"Al": [[7.939, 4.101, 7.949], [6.789, 1.227, 9.396], [4.846, 0.984, 7.098], [4.252, 8.601, 1.103], [4.529, 6.722, 3.945], [0.151, 4.707, 9.017], [2.306, 0.682, 5.142], [0.897, 5.735, 1.388], [0.586, 2.132, 10.201], [4.439, 2.68, 9.657], [2.059, 2.559, 7.791], [0.034, 10.144, 8.925], [8.136, 3.77, 10.472], [9.059, 10.401, 0.852]], "O": [[0.631, 0.517, 5.687], [10.532, 5.859, 10.421], [5.028, 7.037, 0.445], [6.288, 1.148, 3.262], [2.843, 9.688, 0.712], [5.058, 5.498, 2.761], [9.621, 3.676, 8.196], [7.999, 2.743, 6.656], [4.534, 3.978, 0.114], [5.024, 2.674, 7.944], [10.535, 4.423, 2.334], [1.528, 2.054, 1.155], [2.249, 6.696, 0.331], [10.567, 0.235, 0.019], [5.307, 9.683, 2.021], [1.302, 8.442, 5.838], [2.789, 1.663, 3.7], [0.67, 1.332, 8.451], [2.324, 4.741, 1.82], [3.237, 7.324, 8.24], [6.329, 0.355, 7.996], [1.658, 9.395, 8.809], [3.016, 4.256, 7.12], [5.244, 5.87, 5.408], [9.215, 0.035, 7.959], [3.355, 9.762, 4.809], [9.646, 2.87, 0.26], [4.826, 9.124, 9.941], [5.673, 0.547, 5.589], [1.399, 3.546, 9.343], [10.138, 8.251, 9.243], [2.338, 4.275, 4.412], [9.01, 0.71, 2.359], [7.265, 8.028, 9.235], [8.64, 0.806, 5.283], [8.16, 5.257, 9.494], [3.044, 6.928, 5.014], [5.485, 3.268, 5.338], [8.277, 8.141, 6.566], [0.806, 3.084, 6.496], [7.876, 6.371, 4.093], [3.817, 10.125, 7.499], [7.489, 5.26, 6.664], [0.01, 2.166, 3.637], [3.018, 1.688, 9.187], [5.708, 8.131, 4.327], [10.416, 5.898, 5.335], [8.082, 3.511, 3.969], [5.434, 8.059, 7.017], [5.491, 5.489, 8.517], [3.132, 1.656, 6.41], [7.666, 0.404, 0.057], [8.232, 6.25, 1.466], [7.292, 2.905, 9.219], [3.508, 7.718, 2.639], [9.016, 8.669, 1.175], [0.81, 5.945, 7.897], [0.526, 7.064, 2.603], [5.263, 1.307, 10.362], [7.465, 3.552, 1.473], [9.508, 8.787, 4.196], [1.156, 9.953, 3.198]], "Sn": [[1.436, 7.38, 9.226], [3.36, 10.33, 9.455], [3.365, 8.395, 6.53], [5.259, 10.068, 3.953], [9.185, 2.866, 2.343], [9.084, 7.446, 2.821], [3.952, 5.516, 1.055], [10.044, 0.157, 4.056], [6.821, 7.072, 5.807], [5.345, 7.408, 8.993], [1.431, 4.988, 6.067], [1.833, 8.142, 3.801], [1.596, 3.168, 2.862], [8.701, 7.103, 10.238], [9.816, 1.743, 6.926], [5.031, 4.5, 6.902], [7.046, 2.027, 4.974]], "Zn": [[6.946, 5.067, 2.644], [7.6, 9.496, 7.783], [8.802, 4.848, 5.18], [10.058, 7.811, 6.006], [1.612, 0.212, 1.559], [6.19, 0.759, 1.387], [3.712, 2.958, 4.849]]}}, "run_times": ["melt and quench on the learned potential PET-MAD-S 1.6 (with VASP's single points, to correct its pressure), 6 runs (95 to 102 atoms): 2,345 to 5,993 s each on 16 vCPUs (AMD EPYC, Intel Xeon).", "r²SCAN+rVV10 relaxation in VASP, 6 runs (95 to 102 atoms): 569 to 2,147 s each on 16 vCPUs (AMD EPYC).", "r²SCAN response to a field in VASP, 4 runs (95 to 102 atoms): 1,137 to 2,718 s each on 16 vCPUs (AMD EPYC, Intel Xeon).", "r²SCAN+rVV10 force constants in VASP, 4 runs (95 to 102 atoms): 1,205 to 1,869 s each on 16 vCPUs (AMD EPYC).", "r²SCAN+rVV10 elastic constants in VASP, 6 runs (95 to 102 atoms): 1,687 to 3,046 s each on 16 vCPUs (AMD EPYC).", "HSE06 levels in VASP, 4 runs (95 to 102 atoms): 169 to 297 s each on 16 vCPUs (AMD EPYC, Intel Xeon).", "r²SCAN optical spectrum in VASP, 4 runs (95 to 102 atoms): 1,223 to 1,544 s each on 16 vCPUs (AMD EPYC, Intel Xeon)."]}